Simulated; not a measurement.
{"title": "Ligand's removal by adsorbed hydrogen, on bare Ir(111): first HF dissociates at a bond to H; and in this step the two parts join again and leave", "sort": "ligand's removal by adsorbed hydrogen", "process": "Steps of this sort occur in the reducing step of a metal's deposition. These molecules and this surface are one of many combinations that were calculated for comparison, and need not be a working process.", "equation": "F* + H* → HF", "notation": "A star marks what is bound to the surface.", "surface": "bare Ir(111), carrying the product of HF → F* + H*", "molecules": ["HF, hydrogen fluoride"], "series": [{"series": "on several surfaces: first HF dissociates at a bond to H; and in this step the two parts join again and leave", "what_changes": "the surface", "here": "bare Ir(111)"}, {"series": "on bare Ir(111): first HL dissociates at a bond to H; and in this step the two parts join again and leave", "what_changes": "the ligand L", "here": "F"}], "method": {"slab": "The slab was cut from the bulk crystal, with 4 atomic layers. The lowest 2 are held at the bulk's places. The cell has r²SCAN+rVV10's own lattice constants. For this record DFT relaxed all but the 32 held atoms of the slab's 66 (Ir₆₄HF), in a periodic cell of 10.84 by 10.84 Å at 120° (1.02 nm²) that is 22.5 Å high.", "dft": "Plane-wave PAW DFT in our DFT code, with a cutoff of 570 eV (around which the plane waves fade out), a 3×3 mesh of k-points shifted from Γ by 0.5 and 0.5 of a step, Gaussian smearing of 0.2 eV and a dipole correction. Each gas is one molecule in a box, at the same cutoff. Structures were converged on r²SCAN+rVV10's own forces, to 0.03 eV/Å unless a doubt says otherwise, by our optimiser, in which a learned potential only chooses the next point. Each energy is then a single point with a search for lower electronic states, magnetic ones included. The values in rev-vdW-DF2 and RPBE are such single points on r²SCAN+rVV10's structures, and not those methods' own minima or saddles. RPBE has no dispersion term, so can put a state that dispersion binds, as it does a large adsorbed molecule, far too high.", "search": "Paths were searched with the potential PET-MAD (PET-MAD-S 1.6, learned from r²SCAN without spin), with D3(BJ) added. From 1 choice of reacting atoms it relaxed 191 poses with the bonds half made, tried to climb from 3 of them to saddles, and drove the bonds from 20 other starts, and found 19 paths, repeats included. A second learned potential made 121 further searches for saddles. 4 of the lowest paths were then tried in DFT. The record gives one that runs downhill from the gas if there is one, and otherwise the lowest, preferring those without side reactions. Each saddle has a negative curvature in DFT, and was followed down on both sides. A lower path, or another reaction altogether, may exist.", "zero_point_terms": "They are harmonic, from the vibrations of 6 atoms at and around the reacting bonds, with all the others held. Each is for r²SCAN+rVV10's own states, and needn't suit a method whose value is between others.", "warnings": "The optimiser's points go through the program's interface for dynamics, which can warn of a trajectory's energy whenever the search jumps to an unrelated structure. A real change of electronic state at a given structure shows against its single point, and is then listed as a doubt."}, "known_errors": ["Too few measurements were found to check this sort of step. Against the barrier to H₂'s desorption from Cu(111), derived from experiments, r²SCAN+rVV10 was 0.10 eV too high (11% of its size). On the same structures the error was 0.01 eV (1%) in rev-vdW-DF2, 0.01 eV (1%) in RPBE.", "In 97 random steps of this kind, searched with one potential, a second search with twice the tries found a path more than 0.1 eV lower, or one with no barrier, in 16, where barriers averaged 0.9 eV. Three slower ones hadn't ended, and neither search can find a mechanism that wasn't among its routes.", "On our structures, mostly of non-metals, VASP's single points repeated 133 of r²SCAN+rVV10's barriers to 0.008 eV on average (1% of their mean size), and 159 reaction energies to 0.012 eV (1%). A finer k-mesh moved such values by under 0.01 eV on average (under 1%), and by 0.17 eV at most.", "Energies are electronic ones, extrapolated to no smearing, with no zero-point, thermal or entropy terms and no spin–orbit coupling. They hold for this slab and coverage, and the slab's size wasn't varied for this case."], "reacting_bonds": {"site_and_mechanism": "from neighbouring sites", "bonds_to_form": ["H66–F65"], "bonds_free_to_break_or_stay": ["H66–Ir49", "H66–Ir61", "H66–Ir64", "F65–Ir52"]}, "outcome": "One saddle was found on the path.", "values": [{"quantity": "barrier", "definition": "The energy of the saddle less that of the path's start.", "eV": {"r²SCAN+rVV10": 0.61, "RPBE": 0.55}, "zero_point_term_to_add_eV": {"r²SCAN+rVV10": -0.09}}, {"quantity": "reverse barrier", "definition": "The energy of the saddle less that of the path's end.", "eV": {"rev-vdW-DF2": 0.54, "RPBE": 0.71}, "zero_point_term_to_add_eV": {"r²SCAN+rVV10": -0.13}}, {"quantity": "reaction energy", "definition": "The energy of the products apart less that of the surface before the step. It's negative where the step releases energy. The surface after was relaxed from this path's end, and may not be in its lowest form.", "eV": {"rev-vdW-DF2": 0.07, "RPBE": -0.33}, "zero_point_term_to_add_eV": {"r²SCAN+rVV10": 0.05}}, {"quantity": "reaction energy before anything leaves", "definition": "The energy of the path's end less that of the surface before the step.", "eV": {"r²SCAN+rVV10": 0.04, "rev-vdW-DF2": -0.06, "RPBE": -0.23}, "agreement": "The slab's 2 methods with dispersion disagree on the sign, and span 0.10 eV. RPBE, without dispersion, has the opposite sign to r²SCAN+rVV10.", "zero_point_term_to_add_eV": {"r²SCAN+rVV10": 0.08}}, {"quantity": "desorption energy of what leaves", "definition": "The energy of the products apart less that of the path's end. It includes the surface's relaxation afterwards, and no barrier to it was searched for.", "eV": {"r²SCAN+rVV10": 0.23, "rev-vdW-DF2": 0.13, "RPBE": -0.11}, "agreement": "The slab's 2 methods with dispersion agree on the sign, and span 0.10 eV, or 43% of r²SCAN+rVV10's value. RPBE, without dispersion, has the opposite sign to r²SCAN+rVV10.", "zero_point_term_to_add_eV": {"r²SCAN+rVV10": -0.03}}], "rate_constants": {"about": "log₁₀ of rates in s⁻¹ over one saddle at one site, by harmonic transition-state theory. Each takes its method's energies, and r²SCAN+rVV10's quantum vibrations of the atoms that the zero-point terms cover, with those under 50 cm⁻¹ raised to that. The spread is that of the methods with dispersion. It isn't the whole error, since tunnelling, other paths, anharmonic motion and the other atoms' entropy are left out. None is given where a barrier is too low for the theory, or from a molecule that the method binds by under 3kT. They haven't been checked against measurements, and aren't rates of growth or etching.", "tables": [{"of": "From the path's start over the saddle.", "rates": [{"celsius": 100, "log10_per_second": {"r²SCAN+rVV10": 5.6, "rev-vdW-DF2": 6.6, "RPBE": 6.4}, "spread_in_decades": 1.0}, {"celsius": 200, "log10_per_second": {"r²SCAN+rVV10": 7.1, "rev-vdW-DF2": 8.0, "RPBE": 7.8}, "spread_in_decades": 0.9}, {"celsius": 300, "log10_per_second": {"r²SCAN+rVV10": 8.1, "rev-vdW-DF2": 8.8, "RPBE": 8.7}, "spread_in_decades": 0.7}, {"celsius": 400, "log10_per_second": {"r²SCAN+rVV10": 8.8, "rev-vdW-DF2": 9.4, "RPBE": 9.3}, "spread_in_decades": 0.6}]}, {"of": "Backwards from the path's end over the saddle. The molecule can desorb instead, so this doesn't rank gases by how readily they react.", "rates": [{"celsius": 100, "log10_per_second": {"r²SCAN+rVV10": 5.8, "rev-vdW-DF2": 5.7, "RPBE": null}, "spread_in_decades": 0.1}, {"celsius": 200, "log10_per_second": {"r²SCAN+rVV10": 6.9, "rev-vdW-DF2": null, "RPBE": null}}, {"celsius": 300, "log10_per_second": {"r²SCAN+rVV10": 7.6, "rev-vdW-DF2": null, "RPBE": null}}, {"celsius": 400, "log10_per_second": {"r²SCAN+rVV10": 8.1, "rev-vdW-DF2": null, "RPBE": null}}]}]}, "notes": ["A separate search over sites and conformers found no product of this equation alone that lies more than 0.05 eV below this path's."], "states": {"about": "All of these are r²SCAN+rVV10's, unless a key names another method. An atom's number is its place in the cell, and a bonded neighbour is any atom within about 1.3 times the sum of the covalent radii, which at a saddle can be a mere contact. Energies count from the surface before the step, with any arriving gas far away. An imaginary wavenumber is from DFT's curvature along a direction that the optimiser's model gave, so its size is a lower limit. Stiff vibrations are the harmonic ones above 1300 cm⁻¹, of the atoms around the reacting bonds alone. Where a molecule has no bound empty level, its LUMO is a state of its box. A d band's centre is taken from 10 eV below the Fermi level to 5 eV above. The dipole is the whole cell's, and is positive where its positive end is on top.", "in_order": [{"state": "the surface before the step", "is": "a minimum", "energy_eV": 0.0, "lengths_Å": {"H66–F65": 3.27, "H66–Ir49": 1.89, "H66–Ir61": 1.89, "H66–Ir64": 1.89, "F65–Ir52": 1.94}, "bonded_neighbours_Å": {"Ir49": "H66 1.89, 9 Ir at 2.67 to 2.80", "Ir52": "F65 1.94, 9 Ir at 2.69 to 2.75", "Ir61": "H66 1.89, 9 Ir at 2.68 to 2.76", "Ir64": "H66 1.89, 9 Ir at 2.67 to 2.80", "F65": "Ir52 1.94", "H66": "Ir49 1.89, Ir64 1.89, Ir61 1.89"}, "bader_charges_e": {"Ir49": 0.0, "Ir52": 0.34, "Ir61": -0.02, "Ir64": 0.0, "F65": -0.59, "H66": -0.15}, "work_function_eV": 5.95, "d_band_centres_from_the_fermi_level_eV": {"Ir49": -2.49, "Ir52": -2.58, "Ir61": -2.49, "Ir64": -2.49}, "dipole_e_Å": -0.17}, {"state": "the path's start", "is": "a minimum", "energy_eV": -0.03, "lengths_Å": {"H66–F65": 2.78, "H66–Ir49": 3.17, "H66–Ir61": 3.19, "H66–Ir64": 1.59, "F65–Ir52": 1.94}, "stiff_vibrations_per_cm": [2207], "bonded_neighbours_Å": {"Ir49": "9 Ir at 2.66 to 2.75", "Ir52": "F65 1.94, 9 Ir at 2.69 to 2.75", "Ir61": "9 Ir at 2.67 to 2.72", "Ir64": "H66 1.59, 9 Ir at 2.70 to 2.75", "F65": "Ir52 1.94", "H66": "Ir64 1.59"}, "bader_charges_e": {"Ir49": -0.03, "Ir52": 0.35, "Ir61": -0.06, "Ir64": -0.01, "F65": -0.59, "H66": -0.04}, "work_function_eV": 5.96, "dipole_e_Å": -0.17}, {"state": "the saddle", "is": "a saddle", "energy_eV": 0.58, "lengths_Å": {"H66–F65": 1.31, "H66–Ir49": 2.84, "H66–Ir61": 3.67, "H66–Ir64": 1.78, "F65–Ir52": 2.12}, "angles_deg": {"Ir49–H66–F65": 98, "Ir61–H66–F65": 140, "Ir64–H66–F65": 151, "Ir52–F65–H66": 78}, "imaginary_wavenumber_per_cm": 1040, "bonded_neighbours_Å": {"Ir49": "9 Ir at 2.66 to 2.75", "Ir52": "F65 2.12, 9 Ir at 2.66 to 2.76", "Ir61": "9 Ir at 2.68 to 2.72", "Ir64": "H66 1.78, 9 Ir at 2.69 to 2.77", "F65": "Ir52 2.12", "H66": "Ir64 1.78"}, "bader_charges_e": {"Ir49": -0.04, "Ir52": 0.22, "Ir61": -0.07, "Ir64": -0.17, "F65": -0.62, "H66": 0.32}, "work_function_eV": 5.88, "dipole_e_Å": -0.13}, {"state": "the path's end", "is": "a minimum", "energy_eV": 0.04, "lengths_Å": {"H66–F65": 0.93, "H66–Ir49": 3.44, "H66–Ir61": 4.47, "H66–Ir64": 2.88, "F65–Ir52": 2.71}, "stiff_vibrations_per_cm": [3833], "bonded_neighbours_Å": {"Ir49": "9 Ir at 2.68 to 2.72", "Ir52": "9 Ir at 2.68 to 2.72", "Ir61": "9 Ir at 2.68 to 2.71", "Ir64": "9 Ir at 2.68 to 2.72", "F65": "H66 0.93", "H66": "F65 0.93"}, "bader_charges_e": {"Ir49": -0.08, "Ir52": 0.01, "Ir61": -0.08, "Ir64": -0.14, "F65": -0.74, "H66": 0.71}, "work_function_eV": 5.66, "dipole_e_Å": -0.01}, {"state": "the surface after the step", "is": "a minimum", "bonded_neighbours_Å": {"Ir49": "9 Ir at 2.68 to 2.71", "Ir52": "9 Ir at 2.68 to 2.71", "Ir61": "9 Ir at 2.68 to 2.71", "Ir64": "9 Ir at 2.68 to 2.71"}, "bader_charges_e": {"Ir49": -0.07, "Ir52": -0.07, "Ir61": -0.07, "Ir64": -0.07}, "work_function_eV": 5.63, "dipole_e_Å": 0.01}, {"state": "the leaving gas", "is": "a molecule of HF", "lengths_Å": {"H66–F65": 0.92}, "stiff_vibrations_per_cm": [4095], "bonded_neighbours_Å": {"F65": "H66 0.92", "H66": "F65 0.92"}, "bader_charges_e": {"F65": -0.72, "H66": 0.72}, "homo_lumo_gap_eV": {"r²SCAN+rVV10": 9.73}}]}, "structures": {"about": "Positions in Å of the reacting groups and the atoms that hold them, with the vacuum along +z. The slab is periodic in its plane, so two bonded atoms may be printed a cell apart. The minima and saddles are r²SCAN+rVV10's.", "the path's start": "Ir49 0.00 6.29 12.57; Ir52 1.37 3.91 12.63; Ir61 -2.72 6.27 12.56; Ir64 -1.38 3.91 12.63; F65 1.44 3.92 14.57; H66 -1.31 3.93 14.22", "the saddle": "Ir49 0.00 6.29 12.56; Ir52 1.38 3.91 12.60; Ir61 -2.70 6.25 12.57; Ir64 -1.36 3.90 12.63; F65 0.85 3.91 14.65; H66 -0.32 3.91 14.08", "the path's end": "Ir49 0.00 6.26 12.57; Ir52 1.36 3.91 12.58; Ir61 -2.71 6.26 12.57; Ir64 -1.36 3.91 12.57; F65 1.05 3.90 15.27; H66 0.15 3.86 15.02"}, "run_times": ["search for the lowest product with the learned potential PET-MAD and D3(BJ), 2 runs (66 atoms): 103 to 253 s each on 16 vCPUs (AMD EPYC).", "first guesses at the step's saddles with the learned potential PET-MAD and D3(BJ), 2 runs (66 atoms): 182 to 295 s each on 16 vCPUs (AMD EPYC).", "relaxations with a learned potential, and not DFT, 2 runs (64 to 66 atoms): 4 to 23 s each on one shared H100.", "checks of the proposed structures with the learned potential PET-MAD and D3(BJ), 3 runs (66 atoms): 14 to 50 s each on 8 vCPUs (AMD EPYC).", "r²SCAN+rVV10 relaxation in our DFT code, with the learned potential PET-MAD choosing the steps, 9 runs (64 to 66 atoms): 104 to 325 s each on 16 vCPUs (AMD EPYC, AMD EPYC 9755, Intel Xeon).", "r²SCAN+rVV10 single point in our DFT code, with a search for lower electronic states, 12 runs (64 to 66 atoms): 474 to 1,388 s each on 16 vCPUs (AMD EPYC, Intel Xeon, Intel Xeon Platinum 8488C).", "r²SCAN+rVV10 relaxation of a molecule in our DFT code, with the learned potential PET-MAD choosing the steps, 2 runs (2 atoms): 13 to 22 s each on 8 vCPUs (AMD EPYC, Intel Xeon).", "r²SCAN+rVV10 single point of a molecule in our DFT code, with a search for lower electronic states, 2 runs (2 atoms): 13 to 19 s each on 8 vCPUs (AMD EPYC, Intel Xeon).", "search for the step's paths with the learned potential PET-MAD and D3(BJ) (66 atoms): 452 s on 16 vCPUs (Intel Xeon).", "searches for saddles and their ends with a learned potential, and not DFT, 3 runs (66 atoms): 4 to 40 s each on one shared H100.", "turning groups about their bonds, with no energies: 3 s on 4 vCPUs (AMD EPYC).", "r²SCAN+rVV10 search for saddles and their ends in our DFT code, with the learned potential PET-MAD choosing the steps (66 atoms): 9,725 s on 16 vCPUs (Intel Xeon).", "rev-vdW-DF2 single point of a molecule in our DFT code, with a search for lower electronic states (2 atoms): 42 s on 8 vCPUs (Intel Xeon).", "RPBE single point of a molecule in our DFT code, with a search for lower electronic states (2 atoms): 11 s on 8 vCPUs (Intel Xeon).", "rev-vdW-DF2 single point in our DFT code, with a search for lower electronic states (66 atoms): 1,139 s on 16 vCPUs (Intel Xeon).", "RPBE single point in our DFT code, with a search for lower electronic states (66 atoms): 520 s on 16 vCPUs (Intel Xeon).", "rev-vdW-DF2 single points on 4 structures in our DFT code, with a search for lower electronic states (66 atoms): 1,273 s on 16 vCPUs (AMD EPYC).", "RPBE single points on 4 structures in our DFT code, with a search for lower electronic states (66 atoms): 2,507 s on 16 vCPUs (Intel Xeon).", "r²SCAN+rVV10 force constants by finite differences in our DFT code, 5 runs (64 to 66 atoms): 1,019 to 1,901 s each on 16 vCPUs (AMD EPYC, Intel Xeon, Intel Xeon 6975P-C).", "r²SCAN+rVV10 force constants by finite differences in our DFT code (2 atoms): 116 s on 8 vCPUs (Intel Xeon)."]}